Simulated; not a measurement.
{"guest": "S", "face": "tetragonal MoSi₂(112)", "about": "S on the face and between the atoms under it. That bears on whether it gathers at the face of a growing film of MoSi2, or is buried in it. The face was cut from the crystal with a = 3.22, c = 7.87 Å, with Si outermost. Its outer atoms shift off their symmetric places, in patterns that lie within 0.02 eV a cell of one another.", "coverage": "1 S atom in the cell, or 1.2 on each nm²", "method": "Plane-wave PAW DFT in VASP 6.6.1, with its usual datasets at 450 eV. rev-vdW-DF2 made the structures, from the proposals of the learned potential PET-MAD. RPBE, BEEF-vdW and r²SCAN+rVV10 are single points on those, with all lengths scaled to each one's own lattice. The face is an ideal one, in a small cell with no other defect, and energies are electronic unless they say otherwise. The slab is Mo20Si48, 10.3 Å thick with its lowest 20 atoms held, in a cell of 0.83 nm² by 24 Å. Its k-mesh is 3×2 shifted for structures and 4×4 shifted for energies, which are extrapolated from a Gaussian smearing of 0.2 eV, and have a dipole correction. The slab's runs have no spin, and each state was tested for a magnet from one start in rev-vdW-DF2. As the clean slab relaxed, an atom moved by 0.34 Å from the ideal cut. Against rev-vdW-DF2's, lengths are +0.5% in RPBE, +0.0% in BEEF-vdW, -0.5% in r²SCAN+rVV10. A depth is measured from the surface that a ball of radius 4 Å traces as it rolls over the film's nuclei. An atom is on the face where that is negative, shallow down to 2.15 Å, and deep from there to 4.3 Å.", "search": "PET-MAD relaxed 224 starts of the atom, on the face and under it, and found 17 minima that leave the other atoms on their sites. DFT relaxed the lowest few of each zone, and also started in up to three shallow holes where PET-MAD has no minimum. A zone's state is the lowest that ended there. Any structure in which whole planes of the film had slid was set aside, even if lower, since these values are for the unfaulted film. PET-MAD then tried 96 bands between near minima, and 48 pushes of the atom. A top is the highest saddle that DFT converged on the lowest route that was found between two states, and was followed down on both sides. A route may begin at any site on the face whose depth is less than −0.8 Å, since moves along the face are taken to be easier. A lower state or route may exist, and a hop this near the face needn't have the bulk's barrier. Last, as a test, each buried state with a film atom over 0.6 Å off its clean site was shaken at random, by about 0.08 Å an atom, and relaxed again. One such shake can miss an unstable state.", "known_errors": ["Our check against measurements, mostly quoted ones, had only lone atoms in pure metals, with no halogen and only two on a lattice site. It added the interstitials' zero-point energies. For the deepest H's energy against the enthalpy of solution in the bulk, in 14 cases (H), rev-vdW-DF2 was off by a mean 0.11 eV (24% of their mean size), and by 21% in the changes between them, which met our mark. The first figure is 42% in RPBE, 52% in BEEF-vdW and 23% in r²SCAN+rVV10. For the face's state against the deepest, beside the enthalpy of segregation, in 15 cases (C, S, Si and H), rev-vdW-DF2 was off by a mean 0.29 eV (23% of their mean size), and by 56% in the changes between them, which missed our mark. The first figure is 25% in RPBE, 25% in BEEF-vdW and 30% in r²SCAN+rVV10. Those on a lattice site were off by 0.70 eV (50%) and 0.75 eV (79%), against measurements that we had marked beforehand as weak.", "For the barriers against measured ones, most of which are of diffusion in the bulk and were set beside the inner hop's, in 15 cases (C, H, N and O), rev-vdW-DF2 was off by a mean 0.24 eV (18% of their mean size), and by 34% in the changes between them, which missed our mark. The first figure is 17% in RPBE, 19% in BEEF-vdW and 19% in r²SCAN+rVV10.", "In random samples, the differences between a case's states and tops moved by a mean 0.01 eV (1% of their mean size) and at most 0.10 eV, in 174 cases, with two more k-points each way in rev-vdW-DF2. Lone atoms' formation energies then moved by a mean 0.01 eV (1% of their mean size) and at most 0.14 eV, in 171 cases. The Bader charges' grid wasn't tested.", "Our DFT code, a second code with its own datasets, differed on the energies between states and tops by a mean 0.02 eV (1% of their mean size) and at most 0.14 eV, in 122 cases, and in r²SCAN+rVV10 by a mean 0.02 eV (1% of their mean size) and at most 0.15 eV, in 122 cases. It didn't repeat the formation energies.", "On lattice sites, a larger slab moved those differences in rev-vdW-DF2 by a mean 0.11 eV (13% of their mean size) and at most 0.53 eV, in 18 cases, and the formation energies by a mean 0.09 eV (5% of their mean size) and at most 0.59 eV, in 20 cases.", "Between the atoms, a larger slab moved those differences in rev-vdW-DF2 by a mean 0.08 eV (4% of their mean size) and at most 0.37 eV, in 9 cases, and the formation energies by a mean 0.05 eV (4% of their mean size) and at most 0.20 eV, in 9 cases.", "With three times the starts, on the same potential, 1 of 119 states and 1 of 15 tops were new or over 0.05 eV lower."], "states": {"on the face": {"formation_energy_eV": {"from": "H2S less H2, in the gas", "rev-vdW-DF2": -1.39, "RPBE": -0.94, "BEEF-vdW": -1.26, "r²SCAN+rVV10": -1.33, "range": "0.45 eV, 37% of their mean size", "signs": "agree"}, "in_rev-vdW-DF2": {"depth_Å": -1.82, "height_over_the_clean_face's_outermost_atoms_Å": 1.06, "nearest_neighbours_Å": {"Si": [2.18, 2.24], "Mo": [2.57]}, "bader_charge_e": -1.12, "largest_move_of_a_film_atom_Å": 0.34, "strain_energy_of_the_film_without_its_guests_on_the_structures_mesh_eV": 0.44, "wavenumbers_cm-1": "195 266 323", "it_and_its_neighbours_Å": "S 0.00 0.00 1.06; Si 1.53 -0.30 -0.45; Si -1.35 -1.50 0.09; Mo -1.00 0.93 -1.12"}}, "shallow": {"formation_energy_eV": {"from": "H2S less H2, in the gas", "rev-vdW-DF2": 3.52, "RPBE": 4.21, "BEEF-vdW": 3.97, "r²SCAN+rVV10": 4.22, "range": "0.70 eV, 18% of their mean size", "signs": "agree"}, "energy_over_that_on_the_face_eV": {"rev-vdW-DF2": 4.91, "RPBE": 5.15, "BEEF-vdW": 5.22, "r²SCAN+rVV10": 5.55, "range": "0.64 eV, 12% of their mean size", "signs": "agree"}, "in_rev-vdW-DF2": {"depth_Å": 1.09, "height_over_the_clean_face's_outermost_atoms_Å": -1.86, "nearest_neighbours_Å": {"Si": [2.18, 2.25, 2.36], "Mo": [2.24, 2.45]}, "bader_charge_e": -1.39, "largest_move_of_a_film_atom_Å": 1.07, "strain_energy_of_the_film_without_its_guests_on_the_structures_mesh_eV": 4.51, "wavenumbers_cm-1": "295 323 454", "it_and_its_neighbours_Å": "S 0.00 0.00 -1.86; Si 1.75 1.14 -1.23; Mo -1.26 -0.82 -0.20; Si -0.87 1.96 -2.56; Si -0.97 -0.50 -3.96; Mo 1.39 -1.60 -3.09"}}, "deep": {"formation_energy_eV": {"from": "H2S less H2, in the gas", "rev-vdW-DF2": 4.95, "RPBE": 5.6, "BEEF-vdW": 5.4, "r²SCAN+rVV10": 5.73, "range": "0.78 eV, 14% of their mean size", "signs": "agree"}, "energy_over_that_on_the_face_eV": {"rev-vdW-DF2": 6.34, "RPBE": 6.53, "BEEF-vdW": 6.65, "r²SCAN+rVV10": 7.06, "range": "0.72 eV, 11% of their mean size", "signs": "agree"}, "in_rev-vdW-DF2": {"depth_Å": 3.57, "height_over_the_clean_face's_outermost_atoms_Å": -4.02, "nearest_neighbours_Å": {"Si": [2.14, 2.16, 2.32], "Mo": [2.22, 2.38]}, "bader_charge_e": -1.55, "largest_move_of_a_film_atom_Å": 1.06, "strain_energy_of_the_film_without_its_guests_on_the_structures_mesh_eV": 4.51, "wavenumbers_cm-1": "277 375 499", "it_and_its_neighbours_Å": "S 0.00 0.00 -4.02; Si 1.80 1.06 -3.57; Si -0.95 -0.33 -5.94; Mo -1.17 -0.50 -2.21; Si -0.79 2.15 -4.43; Mo 1.54 -1.51 -5.02"}}}, "barriers": {"rates": "By transition-state theory for one atom, at kT/h over the highest in free energy of the top and the two states, with no tunnelling or count of equivalent paths. Only that atom vibrates, harmonically and as in rev-vdW-DF2, with modes under 50 cm⁻¹ raised to that. At a top it has the two modes across its own motion.", "°C": [200, 300, 400], "from the face to the shallow state": {"route": "PET-MAD's route has 6 saddles, of which DFT tried the highest 2.", "inward": {"barrier_eV": {"rev-vdW-DF2": 5.14, "RPBE": 5.38, "BEEF-vdW": 5.44, "r²SCAN+rVV10": 5.81, "range": "0.67 eV, 12% of their mean size"}, "rev-vdW-DF2_zero_point_change_to_the_top_eV": 0.0, "rev-vdW-DF2_prefactor_at_300_°C_per_s": "3.5e+12", "log10_rate_constant_per_s": {"rev-vdW-DF2": [-42.1, -32.6, -25.9], "RPBE": [-44.7, -34.7, -27.7], "BEEF-vdW": [-45.3, -35.2, -28.1], "r²SCAN+rVV10": [-49.3, -38.5, -30.9], "range": [7.2, 5.9, 5.0]}}, "outward": {"no_single_barrier_or_rate": "On PET-MAD the route passes a minimum 2.8 eV under this state, at a depth of -1.5 Å, from which it has to climb 0.7 eV. If it is that deep, it would hold the atom, and the top's height wouldn't give the time that this way takes.", "top_over_this_state_eV": {"rev-vdW-DF2": 0.23, "RPBE": 0.22, "BEEF-vdW": 0.21, "r²SCAN+rVV10": 0.26, "range": "0.05 eV, 22% of their mean size"}}, "top_in_rev-vdW-DF2": {"depth_Å": 0.88, "height_over_the_clean_face's_outermost_atoms_Å": -1.8, "nearest_neighbours_Å": {"Si": [2.22, 2.24, 2.44, 2.65], "Mo": [2.26, 2.47]}, "bader_charge_e": -1.31, "largest_move_of_a_film_atom_Å": 1.11, "strain_energy_of_the_film_without_its_guests_on_the_structures_mesh_eV": 4.98, "wavenumbers_cm-1": "309 427", "it_and_its_neighbours_Å": "S 0.00 0.00 -1.80; Si 1.76 1.11 -1.04; Si -0.95 1.88 -2.55; Mo -1.33 -0.93 -0.23; Si -1.03 -0.58 -3.94; Mo 1.30 -1.66 -3.08; Si 1.30 -1.78 -0.33"}, "minima_on_its_two_sides_in_rev-vdW-DF2": {"outer": {"is": "with one of the film's atoms moved by over 1.5 Å", "depth_Å": 0.76, "eV_against_the_top_on_the_structures_mesh": -0.18}, "inner": {"is": "shallow", "depth_Å": 1.09, "eV_against_the_top_on_the_structures_mesh": -0.21}}}, "from the shallow state to the deep state": {"route": "PET-MAD's route has 12 saddles, of which DFT tried the highest 4. DFT tried the tops of 2 routes.", "inward": {"no_single_barrier_or_rate": "In rev-vdW-DF2 on the structures' mesh, the route passes a minimum 2.66 eV under this state, at a depth of 2.0 Å, from which it has to climb 5.03 eV. That minimum would hold the atom, and the top's height wouldn't give the time that this way takes.", "top_over_this_state_eV": {"rev-vdW-DF2": 2.39, "RPBE": 2.31, "BEEF-vdW": 2.34, "r²SCAN+rVV10": 2.46, "range": "0.15 eV, 6% of their mean size"}}, "outward": {"no_single_barrier_or_rate": "In rev-vdW-DF2 on the structures' mesh, the route passes a minimum 4.13 eV under this state, at a depth of 2.0 Å, from which it has to climb 2.66 eV. That minimum would hold the atom, and the top's height wouldn't give the time that this way takes.", "top_over_this_state_eV": {"rev-vdW-DF2": 0.97, "RPBE": 0.93, "BEEF-vdW": 0.91, "r²SCAN+rVV10": 0.95, "range": "0.06 eV, 6% of their mean size"}}, "top_in_rev-vdW-DF2": {"depth_Å": 3.51, "height_over_the_clean_face's_outermost_atoms_Å": -3.85, "nearest_neighbours_Å": {"Si": [2.16, 2.2, 2.23], "Mo": [2.27, 2.62]}, "bader_charge_e": -1.5, "largest_move_of_a_film_atom_Å": 1.28, "strain_energy_of_the_film_without_its_guests_on_the_structures_mesh_eV": 5.9, "wavenumbers_cm-1": "263 339", "it_and_its_neighbours_Å": "S 0.00 0.00 -3.85; Si -1.97 0.87 -3.63; Si 0.66 -0.47 -5.90; Si 0.52 2.08 -4.46; Mo 0.94 -1.35 -2.29; Mo -1.74 -1.57 -5.01"}, "minima_on_its_two_sides_in_rev-vdW-DF2": {"outer": {"is": "with one of the film's atoms moved by over 1.5 Å", "depth_Å": 3.31, "eV_against_the_top_on_the_structures_mesh": -0.47}, "inner": {"is": "deep", "depth_Å": 3.71, "eV_against_the_top_on_the_structures_mesh": -0.76}}}}, "doubts": ["Some of these results are doubtful; see the notes after them."], "notes_on_the_results": {"doubts": ["The shallow state isn't the lowest that was found. A structure with one of the film's atoms moved by over 1.5 Å lies 3.40 eV lower, in rev-vdW-DF2 on the structures' mesh, and such structures weren't sought for themselves.", "The deep state isn't the lowest that was found. A structure with one of the film's atoms moved by over 1.5 Å lies 4.09 eV lower, in rev-vdW-DF2 on the structures' mesh, and such structures weren't sought for themselves.", "The top before the shallow state is mainly a motion of other atoms than the one that goes in, so its prefactors are rough.", "The top before the deep state is mainly a motion of other atoms than the one that goes in, so its prefactors are rough."]}, "run_times": ["rev-vdW-DF2 single points on a crystal at several volumes in VASP (3 atoms): 444 s on 16 vCPUs (AMD EPYC).", "RPBE single points on a crystal at several volumes in VASP (3 atoms): 72 s on 16 vCPUs (AMD EPYC).", "BEEF-vdW single points on a crystal at several volumes in VASP (3 atoms): 454 s on 16 vCPUs (AMD EPYC).", "r²SCAN+rVV10 single points on a crystal at several volumes in VASP (3 atoms): 568 s on 16 vCPUs (AMD EPYC).", "a search with the learned potential PET-MAD, 6 runs (68 to 69 atoms): 25 to 7,536 s each on 16 vCPUs (AMD EPYC, Intel Xeon).", "rev-vdW-DF2 relaxation of a slab in VASP, with the learned potential PET-MAD choosing the steps, 17 runs (68 to 69 atoms): 383 to 1,333 s each on 16 vCPUs (AMD EPYC, Intel Xeon).", "rev-vdW-DF2 single point on a slab in VASP, with Bader's charges by critic2, 6 runs (68 to 69 atoms): 489 to 784 s each on 16 vCPUs (AMD EPYC).", "RPBE, BEEF-vdW and r²SCAN+rVV10 single points on a slab in VASP, 6 runs (68 to 69 atoms): 2,379 to 7,423 s each on 16 vCPUs (AMD EPYC, Intel Xeon).", "rev-vdW-DF2 test for spin in VASP (68 atoms): 1,069 s on 16 vCPUs (AMD EPYC).", "rev-vdW-DF2 test for spin, force constants of a guest, and single point without it in VASP, 5 runs (69 atoms): 1,147 to 1,937 s each on 16 vCPUs (AMD EPYC, Intel Xeon).", "rev-vdW-DF2 search for a saddle in VASP, with the learned potential PET-MAD choosing the steps, 7 runs (69 atoms): 1,176 to 3,166 s each on 16 vCPUs (AMD EPYC).", "rev-vdW-DF2 relaxations from a saddle's two sides in VASP, with the learned potential PET-MAD choosing the steps, 2 runs (69 atoms): 1,472 to 1,982 s each on 16 vCPUs (AMD EPYC).", "rev-vdW-DF2 band between two minima in VASP, with the learned potential PET-MAD choosing the steps (69 atoms): 7,399 s on 32 vCPUs (Intel Xeon).", "rev-vdW-DF2 relaxation of a molecule, and its single points in four functionals, in VASP, 2 runs (2 to 3 atoms): 132 to 206 s each on 16 vCPUs (AMD EPYC)."]}